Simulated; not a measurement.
{"formula": "SrRu2O6", "space_group": "P6_3/mcm", "property": "dielectric response", "method": {"name": "r²SCAN finite displacements for the vibrations and the Born charges, by forces and Berry phases, and HSE06 perturbation theory for the electronic permittivity, at 0 K, in its magnetic order", "program": "dft", "known_error": "In our tests of this method on magnetic insulators in which HSE06 gave a value, most of them with a U, the electronic permittivity was typically 5% from the measured one (12 crystals, whose mean errors reached 10%), and the static one typically 7% (15, many measured at room temperature, whose mean errors reached 21%), but no tested crystal had a moment on a 4d or 5d metal."}, "notes": ["Perturbation theory here doesn't take r²SCAN with spin, so the electronic permittivity is HSE06's, on the same structure.", "The indices and the reflectance, at normal incidence, hold well below the gap and above the vibrations, and the polarisability is by Clausius and Mossotti's relation. A single permittivity is a mean over directions, and the single index and the reflectance follow from the mean electronic permittivity. The principal indices are listed lowest first, and the birefringence is their spread.", "Tensors have x along a and y in the plane of a and b, and a Born tensor is that of the atom at its site's listed position, with a row for each direction of the field.", "The listed frequencies are harmonic, at Γ and transverse, with each degenerate set given once. Stability away from Γ wasn't calculated.", "The remaining notes are on the crystal's structure and ground state.", "r²SCAN can choose the wrong magnetic order, or give one to a crystal that really has none."], "caution": "Some of these results are doubtful; see the notes after them.", "structure": {"cell": {"a": 5.203, "c": 10.598}, "sites": [["Sr", "2a", 0, 0, 0.25], ["Ru", "4d", "1/3", "2/3", 0], ["O", "12k", 0.3779, 0, 0.0994]], "relaxed_in": "r²SCAN", "starting_structure": "a calculated one from the Open Quantum Materials Database"}, "values": {"static_permittivity": 17.4, "electronic_permittivity": 6.31, "ionic_permittivity": 11.1, "refractive_index": 2.51, "principal_refractive_indices": [1.832, 2.79, 2.79], "birefringence": 0.958, "reflectance_below_the_gap": 0.185, "electronic_polarisability_Å3_per_formula_unit": 19.0, "static_permittivity_tensor": [[21.5, 0, 0], [0, 21.5, 0], [0, 0, 9.35]], "electronic_permittivity_tensor": [[7.79, 0, 0], [0, 7.79, 0], [0, 0, 3.36]], "born_charges_e": [{"site": "Sr", "mean": 2.78, "tensor": [[2.36, 0, 0], [0, 2.36, 0], [0, 0, 3.62]]}, {"site": "Ru", "mean": 6.15, "tensor": [[7.92, 0, 0], [0, 7.92, 0], [0, 0, 2.63]]}, {"site": "O", "mean": -2.51, "tensor": [[-1.39, 0, 0.34], [0, -4.67, 0], [0.59, 0, -1.48]]}], "infrared_active_frequencies_cm-1": [130, 133, 243, 315, 477, 521, 543], "permittivity_that_each_adds": [1.48, 1.11, 0.05, 2.47, 5.47, 0.07, 0.46], "other_optical_frequencies_cm-1": [58, 101, 113, 170, 173, 178, 200, 219, 249, 303, 316, 329, 330, 331, 468, 475, 481, 511, 540, 544, 566, 580, 643, 646, 648, 650, 651], "highest_polar_longitudinal_frequency_cm-1": 711}, "measured": ["Measured on SrRu2O6 (layered hexagonal, Ru honeycomb, P-31m): highest zone-centre phonon 632.5 cm⁻¹ (powder, 300 K, polarized Raman)."], "ground_state": {"method": "r²SCAN", "program": "dft", "energy_above_hull_meV_per_atom": 0, "magnetic_order": "antiferromagnetic"}, "notes_on_the_results": {"notes": ["Of the 11.1 that the ions add to the mean permittivity, 5.47 comes from the vibration at 477 cm⁻¹ (kinetic energy 86% O and 14% Ru), 2.47 from that at 315 cm⁻¹ (85% O and 15% Ru) and 1.48 from that at 130 cm⁻¹ (62% Sr and 32% O). The polar vibrations' mean frequency, weighted by what each adds and taken over inverse squares, is 234 cm⁻¹.", "The lowest optical vibration's kinetic energy is 68% Ru and 32% O, and the highest one's 100% O.", "Where the gap without exact exchange is narrow or closed, as it is here, HSE06's electronic permittivity can be far off.", "The structure's symmetry forbids piezoelectricity.", "For comparison, the crystal was relaxed again and calculated wholly in PBEsol, with a U of 3.5 eV on Ru. Its volume there is 1.2% smaller. Its gap on the k-mesh is then 1.26 eV. That gives a mean electronic permittivity of 7.99 and a static one of 17.9, with the lowest vibration at 58 cm⁻¹. That relaxation, and any run in PBEsol with phonons or Berry phases, count in this record's times, but not in its values.", "The remaining notes are on the crystal's structure and ground state.", "Without a U, the gap in r²SCAN of a compound with moments on an open d shell can be several times too narrow.", "The ground state leaves out spin–orbit coupling, which is strong on Ru, and can change or remove the moments, and with them the order and any gap."]}, "run_times": {"this_property": ["r²SCAN finite-difference Γ-point phonons with their ground state (18 atoms, 108 k-points, spin-polarised): 2.9 min on 16 vCPUs (AMD EPYC).", "r²SCAN single point with Berry-phase polarisation (18 atoms, 196 k-points, spin-polarised): 39 s on 4 vCPUs (AMD EPYC).", "r²SCAN single point with Berry-phase polarisation, 7 runs (18 atoms, 196 k-points, spin-polarised): 14 to 43 s each on 16 vCPUs (AMD EPYC), summing to 3.6 min.", "HSE06 single point (18 atoms, 50 k-points, spin-polarised): 45 s on 16 vCPUs (AMD EPYC).", "HSE06 DFPT permittivity and Born charges with their ground state (18 atoms, 50 k-points, further k-points of its own for the field's response, spin-polarised): 4.2 min on 32 vCPUs (AMD EPYC).", "PBEsol+U single point, 2 runs (18 atoms, spin-polarised): 15 s (75 k-points) and 34 s (196 k-points) on 4 vCPUs (AMD EPYC).", "PBEsol+U relaxation (18 atoms, 75 k-points, spin-polarised, 6 steps): 14 s on 16 vCPUs (AMD EPYC).", "PBEsol+U single point with band energies, 2 runs (18 atoms, 196 k-points, spin-polarised): 16 s (bands at 27 k-points) and 19 s (bands at 37 k-points) on 16 vCPUs (AMD EPYC).", "PBEsol+U single point with band energies (18 atoms, 196 k-points, bands at 13 k-points, spin-polarised): 49 s on 4 vCPUs (AMD EPYC).", "PBEsol+U DFPT Γ-point phonons, permittivity and Born charges with their ground state (18 atoms, 108 k-points, further k-points of its own for the field's response, spin-polarised): 2.2 min on 16 vCPUs (AMD EPYC).", "Together these used 5.1 vCPU-hours."]}}